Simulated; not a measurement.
{"what": "The least recoil energy that knocks H off a surface, as in sputtering and in the ion step of plasma atomic layer etching", "surface": "bare amorphous HfO₂, then modified (added HF: 12 in the cell, or 10.0 per nm²)", "kick": "It's given to the H atom, along the outward normal.", "series": "Other records change the material, its ending, the modifier, its coverage, the kicked atoms or the angle.", "method": "Born–Oppenheimer molecular dynamics in plane-wave PAW DFT, with r²SCAN in VASP, a cutoff of 400 eV and no dipole correction. It has Γ alone, Gaussian smearing of 0.08 eV, whose free energy it follows, and the PAW files F, H, Hf_pv and O.", "search": "The kicked atoms are given one common velocity, and the rest start still, at 0 K. Velocity Verlet moves them on VASP's forces, with no thermostat and a time step that keeps each move under about 0.1 Å. As bonds stretch, the electrons are solved again from spin-polarised starts, and a lower state is taken. A trial near the threshold then goes back to about where that state became the lower. The energy that it still gains is added to the outward motion of the kicked atoms and their ligands. A trial ends once the leading atom has turned back, or has come clear, with whatever it carries, by 2.5 Å more than the covalent radii's sum and at least 4 Å, or by 0.8 Å less once it's over the whole slab and pulled by under 0.2 eV/Å. One that does neither in 1.6 ps or 700 steps, or that nears the slab's next image, counts as not leaving. One that is clear counts as leaving if it has energy to spare. That is its kinetic energy along the normal, less the binding that remains and the numerical drift of the total energy, of which a hot molecule, or one with atoms that weren't kicked, is charged only its rise's share. The binding comes from the slab and the fragment calculated apart, each neutral and as it stands. Kicks are tried until one that takes it off and one that doesn't lie within 6%. That assumes that a stronger kick never does less, which can fail where the atom runs into others or can take them with it. Where that seemed likely, a weaker kick was tried too.", "limits": "This is one site and one direction, and counts only the first flight. What leaves is taken to be neutral, and the electrons stay in their lowest state that was found. Their total spin is free to change, which a real flight may be too quick for, and would then cost more. There are no vibrations, which would spread the threshold, and no spin–orbit coupling, which would lower it for a heavy open-shell atom. It isn't the ion energy at which sputtering begins, since an ion passes on only part of its energy, and that has to be turned outwards.", "check_against_measurements": "Three thresholds in r²SCAN were checked against electron-beam damage. A threshold's largest part is the energy to free an atom, which was checked by 24 elements' cohesive energies, without zero-point or spin–orbit terms. In r²SCAN those are a mean of 0.36 eV (6%) off, and the differences between elements 0.51 eV (25%), of which 94% have the right sign. The three thresholds meet the marks that were set beforehand, and those differences miss theirs, of 20%. Neither check has a surface of this sort, so it's unchecked.", "slab": "Hf₂₈F₁₂H₁₈O₅₉, over 119 Å². The slab was cut from a glass that the learned potential PET-MAD-S 1.6 quenched from the melt, and that r²SCAN+rVV10 relaxed to zero stress. Its lower part is held, and carries three split water molecules. That potential placed the water, and annealed the slab, and r²SCAN+rVV10 then chose among several forms. Of the surface before its modification: This is one patch of 1.2 nm² of one glass, whose sites differ from each other and from other patches'. The modified layer is the lowest, in r²SCAN+rVV10 in our DFT code, of those that learned potentials proposed after 10,182 trial structures. A plasma leaves a layer that is less ordered, and often thicker. Its lattice is r²SCAN+rVV10's, from our DFT code. Its free atoms were relaxed in r²SCAN in VASP, to a largest force of 0.04 eV/Å.", "threshold_in_r²SCAN": {"eV": 7.51, "between_eV": [7.307, 7.709], "found": "as the middle of those two kicks, to within 2.7%", "the_H_leaves_just_above_it_as": "H", "ratio_to_the_frozen_removal_energy": 1.25, "note": "After a kick of 7.307 eV, H turns back, with any bonds to the slab stretched far or broken. It then still has 0.9 eV of sideways motion, and wasn't followed further, so it might bounce off, and a kick under this threshold remove it in the end."}, "the_kicked_atoms": {"about": "In r²SCAN, before the kick. Bonds are judged by distance, up to 1.25 times the covalent radii's sum, but none is counted between a compound's cations, and only one for an H on a non-metal. Bader's charges scatter by about 0.1 e between like atoms.", "kicked_mass_Da": 1.0, "depth_of_the_H_under_the_highest_atom_Å": 2.12, "bonds_to_the_rest_Å": {"H–F": [1.03]}, "Bader_charges_e": {"the_kicked_H": 0.76, "mean_of_the_atoms_that_hold_it": {"F": -0.81}}, "the_slab's_gap_on_these_k_points_eV": 4.38}, "frozen_removal_energy": {"about": "The energy to take the kicked atoms far away with every atom frozen, theirs and the slab's, as single points on the r²SCAN structure. The slab and the free atoms are each neutral, and each the lowest that a few starting spins led to. The other methods start from r²SCAN's electronic states, and only rVV10 has long-range dispersion. Nothing relaxes, so it's more than a desorption energy.", "eV": {"r²SCAN": 6.01, "r²SCAN+rVV10": 6.04, "PBEsol": 6.02, "RPBE": 5.44, "HSE06": 6.44}, "the_methods": "agree that it costs energy", "spread_eV": 1.0, "spread_%_of_r²SCAN's": 16.6, "moments_in_r²SCAN_μB": {"free H": 1, "the slab that is left": 0.47}, "note": "A level of the slab's is partly filled, by the smearing or at only some k-points, so its moment isn't an isolated vacancy's."}, "trials_in_r²SCAN": [{"kick_eV": 7.307, "outcome": "the H turned back, while still moving fast sideways", "after_fs": 20, "steps_calculated": 45, "highest_rise_Å": 2.35, "gained_by_changes_of_spin_state_eV": 0.02, "drift_of_the_total_energy_%_of_the_kick": 0.4}, {"kick_eV": 7.709, "outcome": "H leaves", "after_fs": 22, "steps_calculated": 52, "highest_rise_Å": 3.24, "kinetic_energy_along_the_normal_eV": 0.19, "binding_that_remains_eV": 0.04, "spare_eV": 0.11, "gained_by_changes_of_spin_state_eV": 0.03, "drift_of_the_total_energy_%_of_the_kick": 0.6}, {"kick_eV": 8.714, "outcome": "H leaves", "after_fs": 15, "steps_calculated": 45, "highest_rise_Å": 3.6, "kinetic_energy_along_the_normal_eV": 1.57, "binding_that_remains_eV": 0.02, "spare_eV": 1.53, "gained_by_changes_of_spin_state_eV": 0.01, "drift_of_the_total_energy_%_of_the_kick": 0.2}], "the_slowest_flight_that_left": {"about": "In r²SCAN, after the kick of 7.709 eV. The rise, the kinetic energy and the pull are along the normal, for the centre of mass of the kicked atoms with any ligands that hung on them, less any that have broken away. Their moment is that within the PAW spheres, which hold only part of it.", "columns": ["fs", "rise_Å", "kinetic_energy_eV", "the_cell's_potential_energy_eV", "pull_back_eV_per_Å", "moment_μB"], "rows": [[1.42, 0.54, 7.12, 0.6, 2.13, 0.0], [2.96, 1.07, 5.26, 2.34, 4.71, 0.0], [4.82, 1.58, 2.74, 4.34, 4.8, 0.0], [7.19, 2.02, 1.18, 5.38, 2.44, 0.22], [11.53, 2.51, 0.42, 5.81, 0.78, 0.32], [18.55, 3.03, 0.22, 5.94, 0.16, 0.37]], "hardest_pull_eV_per_Å": 5.08, "at_a_rise_of_Å": 1.33, "as_H_comes_clear": {"angle_from_the_normal_deg": 68, "kinetic_energy_of_its_sideways_motion_eV": 1.14, "kinetic_energy_of_the_slab_eV": 0.45, "largest_move_of_an_atom_of_the_slab_Å": 0.27}}, "least_energy_of_a_particle_that_could_give_the_kick": {"about": "By the kinematics of one elastic head-on collision, from the r²SCAN threshold. They hold only for one direct hit from behind the atom, as by an electron that has crossed a thin foil, and aren't thresholds for a plasma's ions.", "an_ion_eV": {"He": 11.7, "Ne": 41.4, "Ar": 78.2, "Kr": 160.0, "Xe": 248.0}, "an_electron_keV": 3.44}, "tests_of_the_method": {"The frozen removal energy in r²SCAN on a shifted 2×2 mesh": {"eV": 6.02, "difference_eV": 0.01, "difference_%": 0.1}}, "structure": {"about": "In Å, with atoms counted from 0.", "cell": [[11.045, 0.0, 0.0], [-0.301, 10.819, 0.0], [0.0, 0.0, 27.3]], "symbols": ["O", "O", "O", "Hf", "Hf", "O", "O", "O", "Hf", "O", "Hf", "Hf", "O", "O", "O", "O", "O", "Hf", "O", "Hf", "Hf", "O", "O", "O", "O", "O", "O", "Hf", "O", "O", "Hf", "O", "Hf", "Hf", "O", "Hf", "O", "O", "O", "Hf", "O", "H", "H", "O", "H", "H", "O", "H", "H", "O", "Hf", "O", "O", "O", "O", "O", "Hf", "Hf", "O", "O", "Hf", "O", "O", "Hf", "O", "O", "O", "O", "Hf", "O", "Hf", "O", "Hf", "O", "O", "O", "O", "Hf", "O", "Hf", "O", "Hf", "Hf", "O", "O", "O", "O", "Hf", "O", "O", "O", "O", "Hf", "F", "H", "F", "H", "H", "H", "F", "H", "F", "H", "H", "H", "F", "F", "F", "H", "H", "F", "F", "H", "F", "F", "H", "F"], "positions": [[4.261, 1.958, 4.916], [9.528, 8.735, 4.066], [10.165, 4.413, 4.75], [1.026, 4.792, 4.981], [-0.088, 9.996, 4.558], [4.146, 7.474, 2.655], [6.901, 8.256, 4.61], [1.971, 3.436, 3.627], [3.057, 7.979, 4.209], [5.046, 4.194, 6.951], [2.333, 1.742, 4.914], [5.618, 2.347, 6.356], [9.872, 0.572, 5.287], [7.57, 2.533, 5.751], [1.544, 9.102, 3.87], [0.983, 5.385, 6.872], [2.018, 6.307, 4.3], [8.725, 8.243, 5.782], [9.403, 6.454, 6.39], [8.717, 4.309, 6.109], [5.617, 9.168, 6.042], [10.53, 9.066, 6.431], [4.279, 2.08, 8.061], [5.564, 0.263, 6.567], [1.72, 0.124, 5.932], [3.958, 7.954, 6.117], [6.887, 7.56, 6.973], [8.797, 1.012, 6.78], [7.66, 9.826, 6.836], [9.74, 2.813, 7.216], [-0.152, 6.857, 7.828], [7.726, 4.499, 7.956], [0.732, 10.249, 7.7], [0.517, 3.438, 7.92], [1.548, 3.061, 6.13], [6.206, 5.764, 7.69], [1.466, 8.172, 7.661], [6.846, 1.814, 8.203], [5.192, 9.052, 8.168], [3.387, 7.977, 8.179], [6.962, 5.309, 5.578], [6.879, 6.044, 4.958], [6.892, 8.544, 3.691], [1.034, 0.885, 3.479], [0.503, 1.544, 3.021], [2.618, 3.776, 3.006], [4.565, 9.685, 4.312], [4.377, 10.627, 4.22], [3.936, 6.808, 2.0], [4.215, 6.145, 8.307], [3.983, 3.959, 8.784], [9.36, 8.087, 8.743], [9.985, 0.17, 8.228], [10.354, 5.048, 8.685], [5.75, 4.11, 9.772], [2.796, 10.218, 8.564], [5.215, 0.336, 8.61], [7.314, 8.69, 8.791], [0.99, 1.479, 8.356], [3.756, 2.828, 10.547], [7.544, 3.161, 9.567], [-0.037, 3.08, 10.275], [0.392, 6.937, 9.976], [5.199, 3.341, 11.813], [6.743, 6.837, 9.478], [0.434, 9.844, 9.711], [4.444, 0.159, 10.501], [6.658, 10.474, 9.589], [10.764, 1.023, 9.967], [8.293, 4.743, 10.685], [10.321, 5.102, 10.707], [8.836, 1.689, 10.206], [2.28, 10.14, 10.654], [2.029, 3.995, 9.163], [6.657, 2.105, 11.244], [7.925, 8.684, 10.825], [2.978, 8.164, 10.206], [10.027, 8.554, 10.652], [5.806, 5.332, 12.044], [7.451, 6.553, 11.381], [5.925, 3.472, 13.895], [7.58, 11.059, 11.263], [4.808, -0.047, 14.138], [1.587, 1.098, 11.057], [9.578, 10.491, 11.316], [8.378, 0.569, 13.409], [1.088, 5.037, 11.661], [1.897, 3.145, 11.18], [9.478, 6.813, 11.604], [0.891, 2.743, 13.196], [4.685, 8.599, 14.181], [0.9, 8.631, 11.914], [2.034, 6.784, 11.331], [-1.142, 4.182, 12.679], [-2.167, 4.759, 13.169], [6.182, -0.365, 12.391], [5.002, 0.178, 11.294], [0.978, 8.846, 12.856], [5.535, 5.705, 12.896], [-3.014, 5.28, 13.449], [7.762, 0.199, 14.111], [4.536, 1.535, 12.85], [1.492, 3.065, 13.885], [3.925, 8.057, 13.88], [5.673, 2.796, 14.586], [3.373, -0.743, 12.599], [5.062, 1.559, 15.288], [2.753, 7.065, 13.131], [6.712, 3.997, 14.113], [5.51, 8.22, 13.787], [3.461, 5.532, 10.724], [6.609, -0.384, 14.912], [0.083, 3.317, 13.212], [3.286, -0.408, 15.211], [3.286, 3.74, 12.753], [9.298, 0.47, 13.683], [6.7, 7.563, 12.926]], "held_atoms": [0, 1, 2, 3, 4, 5, 6, 7, 8, 9, 10, 11, 12, 13, 14, 15, 16, 17, 18, 19, 20, 21, 22, 23, 24, 25, 26, 27, 28, 29, 30, 31, 32, 33, 34, 35, 36, 37, 38, 39, 40, 41, 42, 43, 44, 45, 46, 47, 48], "kicked_atoms": [94], "direction_of_the_kick": [0, 0, 1], "moves_of_over_0.2_Å_by_the_end_of_the_trial_at_7.709_eV": {"H 94": [-2.06, 1.65, 3.24], "F 99": [0.04, -0.06, 0.26]}}, "run_times": ["r²SCAN relaxation in VASP (117 atoms): 514 s on 32 vCPUs (AMD EPYC).", "single point in VASP (r²SCAN), 6 runs (116 to 117 atoms): 87 to 1,929 s each on 32 vCPUs (AMD EPYC, Intel Xeon).", "single points of a free atom or molecule in VASP, in several spin states (r²SCAN) (1 atoms): 19 s on 16 vCPUs (Intel Xeon).", "a leg of a r²SCAN trajectory in VASP, 6 runs (117 atoms): 1,084 to 5,623 s each on 32 vCPUs (AMD EPYC, Intel Xeon).", "single points in VASP (r²SCAN, r²SCAN+rVV10, PBEsol, RPBE), 2 runs (116 to 117 atoms): 215 to 663 s each on 32 vCPUs (AMD EPYC).", "single points of a free atom or molecule in VASP, in several spin states (r²SCAN, r²SCAN+rVV10, PBEsol, RPBE) (1 atoms): 44 s on 16 vCPUs (Intel Xeon).", "r²SCAN single point in VASP, with Bader's charges by critic2 (117 atoms): 169 s on 32 vCPUs (AMD EPYC).", "single points in VASP (r²SCAN, HSE06), 2 runs (116 to 117 atoms): 1,049 to 3,259 s each on 32 vCPUs (AMD EPYC).", "single points of a free atom or molecule in VASP, in several spin states (r²SCAN, HSE06) (1 atoms): 64 s on 16 vCPUs (AMD EPYC)."]}